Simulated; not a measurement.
{"formula": "Ag2Cr2SbS6", "space_group": "C2/m", "property": "infrared spectrum", "method": {"name": "r²SCAN, from the harmonic vibrations at Γ and the Born charges, with those charges from Berry phases, and with the electronic permittivity in HSE06", "program": "dft", "known_error": "In our tests of r²SCAN on 200 measured infrared and Raman lines of 41 crystals, half of the frequencies were within 1.6% and nine in ten within 7%, soft ones worst, but no intensity was compared with a measurement; none of those tests was on a magnet."}, "notes": ["In our tests HSE06's electronic permittivity was 5% below the measured one in MnO, and 7 to 25% below PBEsol+U's in four oxides.", "By symmetry, the optical modes are 7Ag + 8Bg, seen in Raman spectra alone; and 6Au + 9Bu, seen in infrared spectra alone.", "Only a few kinds of bond are examined in naming a mode's motion, so it may also stretch others.", "The lines are at their harmonic, transverse frequencies. Stability away from Γ wasn't calculated. Intensities are areas, averaged over directions and for a mole of the formula as it's written. A relative one has the largest as 100, and is null where symmetry forbids the line. Brackets give the direction of the field that is absorbed. Only the main shares of the kinetic energy are given.", "The values leave out spin–orbit coupling.", "The remaining notes are on the crystal's structure and ground state.", "r²SCAN can choose the wrong magnetic order, or give one to a crystal that really has none."], "caution": "The crystal's structure or ground state is in some doubt; see the notes after the results.", "structure": {"cell": {"a": 6.295, "b": 10.868, "c": 7.588, "beta": 105.7}, "sites": [["Ag", "4g", 0, 0.1767, 0], ["Cr", "4h", 0, 0.3398, 0.5], ["Sb", "2c", 0, 0, 0.5], ["S", "4i", 0.4135, 0, 0.6821], ["S", "8j", 0.1228, 0.1801, 0.3216]], "relaxed_in": "r²SCAN", "starting_structure": "a calculated one from the Alexandria database"}, "values": {"infrared_active_lines": 15, "strongest_line_cm-1": 309, "its_intensity_km_per_mol": 585, "total_intensity_km_per_mol": 2528, "highest_polar_longitudinal_frequency_cm-1": 398, "lines": [{"frequency_cm-1": 28, "symmetry": "Bg", "relative_intensity": null, "raman_active": true, "kinetic_energy": "Ag 99%"}, {"frequency_cm-1": 36, "symmetry": "Ag", "relative_intensity": null, "raman_active": true, "kinetic_energy": "Ag 100%"}, {"frequency_cm-1": 51, "symmetry": "Bu (⊥ b)", "relative_intensity": 0, "raman_active": false, "kinetic_energy": "Ag 63%"}, {"frequency_cm-1": 53, "symmetry": "Au (∥ b)", "relative_intensity": 0, "raman_active": false, "kinetic_energy": "Ag 65%"}, {"frequency_cm-1": 99, "symmetry": "Bu (⊥ b)", "relative_intensity": 3, "raman_active": false, "kinetic_energy": "Sb 55%, S 29%"}, {"frequency_cm-1": 124, "symmetry": "Bg", "relative_intensity": null, "raman_active": true, "kinetic_energy": "Ag 82%, S 17%"}, {"frequency_cm-1": 143, "symmetry": "Bu (⊥ b)", "relative_intensity": 44, "raman_active": false, "kinetic_energy": "Sb 42%, S 32%, Ag 16%"}, {"frequency_cm-1": 166, "symmetry": "Au (∥ b)", "relative_intensity": 45, "raman_active": false, "kinetic_energy": "Sb 58%, S 25%, Cr 17%"}, {"frequency_cm-1": 169, "symmetry": "Bg", "relative_intensity": null, "raman_active": true, "kinetic_energy": "Cr 59%, S 40%"}, {"frequency_cm-1": 186, "symmetry": "Bu (⊥ b)", "relative_intensity": 16, "raman_active": false, "kinetic_energy": "S 38%, Cr 28%, Ag 19%"}, {"frequency_cm-1": 195, "symmetry": "Bu (⊥ b)", "relative_intensity": 10, "raman_active": false, "kinetic_energy": "S 63%, Sb 26%"}, {"frequency_cm-1": 233, "symmetry": "Ag", "relative_intensity": null, "raman_active": true, "kinetic_energy": "Cr 51%, S 49%"}, {"frequency_cm-1": 236, "symmetry": "Bg", "relative_intensity": null, "raman_active": true, "kinetic_energy": "S 100%", "motion": "stretches Cr–S"}, {"frequency_cm-1": 243, "symmetry": "Ag", "relative_intensity": null, "raman_active": true, "kinetic_energy": "S 99%", "motion": "stretches Cr–S"}, {"frequency_cm-1": 245, "symmetry": "Bg", "relative_intensity": null, "raman_active": true, "kinetic_energy": "Cr 63%, S 35%"}, {"frequency_cm-1": 254, "symmetry": "Bu (⊥ b)", "relative_intensity": 23, "raman_active": false, "kinetic_energy": "S 91%"}, {"frequency_cm-1": 261, "symmetry": "Ag", "relative_intensity": null, "raman_active": true, "kinetic_energy": "S 100%"}, {"frequency_cm-1": 261, "symmetry": "Au (∥ b)", "relative_intensity": 57, "raman_active": false, "kinetic_energy": "S 87%"}, {"frequency_cm-1": 270, "symmetry": "Ag", "relative_intensity": null, "raman_active": true, "kinetic_energy": "S 100%"}, {"frequency_cm-1": 278, "symmetry": "Au (∥ b)", "relative_intensity": 0, "raman_active": false, "kinetic_energy": "S 99%", "motion": "stretches Cr–S"}, {"frequency_cm-1": 290, "symmetry": "Bg", "relative_intensity": null, "raman_active": true, "kinetic_energy": "S 60%, Cr 40%", "motion": "stretches Cr–S"}, {"frequency_cm-1": 300, "symmetry": "Bu (⊥ b)", "relative_intensity": 25, "raman_active": false, "kinetic_energy": "S 64%, Cr 23%"}, {"frequency_cm-1": 303, "symmetry": "Bg", "relative_intensity": null, "raman_active": true, "kinetic_energy": "S 66%, Cr 32%", "motion": "stretches Cr–S"}, {"frequency_cm-1": 309, "symmetry": "Ag", "relative_intensity": null, "raman_active": true, "kinetic_energy": "S 53%, Cr 47%", "motion": "stretches Cr–S"}, {"frequency_cm-1": 309, "symmetry": "Au (∥ b)", "relative_intensity": 100, "raman_active": false, "kinetic_energy": "Cr 52%, S 48%", "motion": "stretches Cr–S"}, {"frequency_cm-1": 319, "symmetry": "Bu (⊥ b)", "relative_intensity": 80, "raman_active": false, "kinetic_energy": "Cr 55%, S 43%", "motion": "stretches Cr–S"}, {"frequency_cm-1": 333, "symmetry": "Au (∥ b)", "relative_intensity": 1, "raman_active": false, "kinetic_energy": "S 99%", "motion": "stretches Ag–S"}, {"frequency_cm-1": 371, "symmetry": "Ag", "relative_intensity": null, "raman_active": true, "kinetic_energy": "S 99%", "motion": "stretches Ag–S"}, {"frequency_cm-1": 371, "symmetry": "Bg", "relative_intensity": null, "raman_active": true, "kinetic_energy": "S 82%", "motion": "stretches Ag–S"}, {"frequency_cm-1": 391, "symmetry": "Bu (⊥ b)", "relative_intensity": 28, "raman_active": false, "kinetic_energy": "S 66%, Cr 24%", "motion": "stretches Cr–S and Ag–S"}]}, "ground_state": {"method": "r²SCAN", "program": "dft", "energy_above_hull_meV_per_atom": 49, "magnetic_order": "antiferromagnetic"}, "notes_on_the_results": {"notes": ["The Born charges, as means over directions and each element's atoms, are 0.52 for Ag, 1.75 for Cr, 4.69 for Sb and −1.54 for S. A line's dipole needn't follow from the mean Born charges, since their principal values run from 0.24 to 0.97 for Ag, from 0.53 to 2.47 for Cr, from 1.83 to 6.18 for Sb and from −2.06 to −0.66 for S.", "The remaining notes are on the crystal's structure and ground state.", "Without a U, the gap in r²SCAN of a compound with moments on an open d shell can be several times too narrow."]}, "run_times": {"this_property": ["r²SCAN finite-difference Γ-point phonons with their ground state (22 atoms, 80 k-points, spin-polarised): 28 min on 16 vCPUs (Intel Xeon).", "r²SCAN single point with Berry-phase polarisation, 21 runs (22 atoms, 108 k-points, spin-polarised): 41 s to 2.8 min each on 16 vCPUs, summing to 32 min.", "HSE06 single point (22 atoms, 24 k-points, spin-polarised): 2.2 min on 16 vCPUs (Intel Xeon).", "HSE06 DFPT permittivity and Born charges with their ground state (22 atoms, 24 k-points, further k-points of its own for the field's response, spin-polarised): 38 min on 32 vCPUs (Intel Xeon).", "Together these used 37 vCPU-hours."]}}